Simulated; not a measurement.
{"formula": "C12H13F3N2O5", "space_group": "P1", "property": "refractive index and optical absorption", "method": {"name": "r²SCAN+rVV10 by independent particles, moved to HSE06's gap, without excitons, local fields, phonons or spin–orbit coupling", "program": "dft", "known_error": "In our tests on three crystals of molecules or rare-gas atoms the refractive index was 6 to 9% too high, partly because their relaxed cells are denser than the measured ones."}, "notes": ["Local fields, which are strong in a molecule or a molecular ion, would lower the index most along its bonds, and can halve the birefringence, though they hardly changed a carbonate's.", "The onsets rest on HSE06's gap, which is too narrow in such crystals, and leave out excitons, which lower a real edge and so take back much of that error, or reverse it. In our two tests, that gap lay 0.3 and 0.4 eV above the measured edge of absorption.", "Coordinates of k are in the reciprocal axes of the conventional cell.", "The remaining notes are on the crystal's structure and ground state.", "In a crystal of molecules, the gap in r²SCAN+rVV10 was typically 35 to 45% narrower than by G₀W₀ in our tests."], "values": {"refractive_index_at_long_wavelengths": 1.76, "electronic_permittivity": 3.11, "refractive_index_at_589_nm": 1.86, "refractive_index_at_589_nm_by_polarisation": {"at 45° from a": 1.55, "at 31° from b": 1.91, "nearly perpendicular to the ab plane": 2.08}, "birefringence_at_long_wavelengths": 0.4, "birefringence_at_589_nm": 0.528, "abbe_number": 8.5, "onset_of_direct_absorption_at_1_per_μm_eV": 3.23, "onset_above_band_gap_eV": 0.01, "onset_of_direct_absorption_at_10_per_μm_eV": 3.24, "direct_absorption_at_589_nm_per_μm": 0, "efficiency_of_an_ideal_solar_cell_0.5_μm_thick_by_direct_absorption_percent": 2.6}, "structure": {"cell": {"a": 4.838, "b": 6.191, "c": 11.239, "alpha": 76.39, "beta": 81.12, "gamma": 75.93}, "sites": [["C", "1a", 0, 0, 0], ["C", "1a", 0.0069, 0.0767, 0.8733], ["C", "1a", 0.0269, 0.9872, 0.581], ["C", "1a", 0.1116, 0.0725, 0.0862], ["C", "1a", 0.1254, 0.2503, 0.7955], ["C", "1a", 0.2642, 0.2442, 0.0632], ["C", "1a", 0.2846, 0.3955, 0.8313], ["C", "1a", 0.3361, 0.3842, 0.9531], ["C", "1a", 0.4973, 0.4603, 0.3674], ["C", "1a", 0.6567, 0.6075, 0.2604], ["C", "1a", 0.8017, 0.8436, 0.607], ["C", "1a", 0.9087, 0.221, 0.6162], ["H", "1a", -0.0316, 0.0925, 0.3974], ["H", "1a", 0.0782, -0.0154, 0.181], ["H", "1a", 0.2031, 0.8906, 0.6345], ["H", "1a", 0.2166, 0.8471, 0.4306], ["H", "1a", 0.2016, 0.4209, 0.6213], ["H", "1a", 0.302, 0.0989, 0.427], ["H", "1a", 0.3402, 0.2732, 0.1429], ["H", "1a", 0.4561, 0.5081, 0.9588], ["H", "1a", 0.572, 0.6877, 0.7399], ["H", "1a", 0.7103, 0.2165, 0.6765], ["H", "1a", 0.8555, 0.3506, 0.534], ["H", "1a", 0.89, 0.8612, 0.0356], ["H", "1a", 0.9037, 0.9852, 0.8284], ["O", "1a", 0.3063, 0.5608, 0.4344], ["O", "1a", 0.3776, 0.5379, 0.7424], ["O", "1a", 0.5797, 0.2506, 0.3717], ["O", "1a", 0.7113, 0.7978, 0.725], ["O", "1a", 0.72, 0.7806, 0.5267], ["N", "1a", 0.1017, 0.2987, 0.6739], ["N", "1a", 0.1369, 1.0101, 0.4491], ["F", "1a", 0.5847, 0.594, 0.1512], ["F", "1a", 0.5964, 0.8282, 0.2655], ["F", "1a", 0.9426, 0.5337, 0.2582]], "relaxed_in": "r²SCAN+rVV10", "starting_structure": "a measured one from the Crystallography Open Database"}, "ground_state": {"method": "r²SCAN+rVV10", "program": "dft", "energy_above_hull_meV_per_atom": 242, "magnetic_order": "none"}, "notes_on_the_results": {"notes": ["Every transition is moved up by 0.62 eV, which makes the least direct gap 3.23 eV, as in HSE06. That is also its band gap.", "The transition across r²SCAN+rVV10's least direct gap, at the zone-boundary point k = (0, 0.5, 0), is weak: its Kane energy 2|p|²/m is 0.77 eV, as a mean over polarisations. The first transition at that point whose mean Kane energy is 1 eV or more lies 1.67 eV higher. But absorption is strong just above that gap, so the transition across the least direct gap doesn't describe the edge.", "Some polarisation reaches 1 per μm at 3.23 eV, and at 3.63 eV all of them do, a spread of 0.40 eV. The first polarisation lies at 36° from a and the last at 47° from a, 82° apart.", "Up to 10 eV, the mean ε₂, smoothed by 0.1 eV, has peaks of 5.6 at 3.6 eV, 3.3 at 5.0 eV, 2.0 at 7.0 eV and 1.1 at 7.8 eV.", "The remaining notes are on the crystal's structure and ground state.", "Its volume ends 8% smaller than in the measured structure from which it began. The calculation leaves out thermal and zero-point expansion."]}, "run_times": {"this_property": ["HSE06 single point with band energies (35 atoms, 30 k-points, bands at 7 k-points): 29 s on 16 vCPUs (AMD EPYC).", "r²SCAN+rVV10 single point with independent-particle optics (35 atoms, 64 k-points, 142 bands, k·p interpolation between the k-points): 47 s on 16 vCPUs (AMD EPYC).", "r²SCAN+rVV10 single point with independent-particle optics (35 atoms, 64 k-points, 1 k-point for the optics, 49 empty bands): 27 s on 16 vCPUs (AMD EPYC).", "Together these used 27 vCPU-minutes."]}}